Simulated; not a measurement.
{"formula": "La4SbSeS2", "space_group": "P2/m", "property": "plasma frequency and Fermi velocity", "method": {"name": "r²SCAN+rVV10", "program": "The DFT code and BoltzTraP2 26.3.1", "known_error": "In our tests on 28 metals, its plasma frequencies missed the measured ones by 13% in the median and were mostly too high, most of all in the magnets Fe and FeSn, at 1.7 and 2.6 times the measured."}, "notes": ["BoltzTraP2 interpolated the bands from 1808 irreducible k-points. The sums over the Fermi surface are at 300 K, without spin–orbit coupling. The plasma frequency is Drude's, unscreened. All electrons are taken to have one mean free path λ, which isn't calculated. Correlations that make electrons heavier are left out."], "values": {"plasma_frequency_eV": 3.0, "rms_fermi_velocity_1e5_m_per_s": 4.74, "resistivity_times_mean_free_path_1e-16_ohm_m2": 27.3, "lowest_plasma_frequency_eV": 2.76, "highest_plasma_frequency_eV": 3.26, "resistivity_times_mean_free_path_along_best_axis_1e-16_ohm_m2": 23.3, "resistivity_times_mean_free_path_along_worst_axis_1e-16_ohm_m2": 31.4}, "structure": {"cell": {"a": 7.436, "b": 4.3, "c": 7.498, "beta": 109.41}, "sites": [["La", "2m", 0.2492, 0, 0.7312], ["La", "2n", 0.2635, 0.5, 0.2729], ["Sb", "1a", 0, 0, 0], ["Se", "1e", 0.5, 0.5, 0], ["S", "1f", 0, 0.5, 0.5], ["S", "1g", 0.5, 0, 0.5]], "relaxed_in": "r²SCAN+rVV10", "starting_structure": "a calculated one from the Alexandria database"}, "ground_state": {"method": "r²SCAN+rVV10", "program": "dft", "energy_above_hull_meV_per_atom": 28, "magnetic_order": "none"}, "notes_on_the_results": {"notes": ["The plasma frequency is 3.26 eV at 5° from a, 2.95 along b and 2.76 at 5° from the normal to the ab plane, with a root mean square of 3.00. On their own k-mesh, these sums have 0.43 states per eV and atom at the Fermi level.", "The resistivity times λ is 23.3 × 10⁻¹⁶ Ω m² at 6° from a, 28.4 along b and 31.4 at 6° from the normal to the ab plane, with a harmonic mean of 27.3."]}, "run_times": {"this_property": ["r²SCAN+rVV10 single point with band energies, 7 runs (8 atoms, 224 k-points): from 12 s (bands at 100 k-points) to 45 s (bands at 1,808 k-points) on 16 vCPUs (AMD EPYC), summing to 2.4 min.", "BoltzTraP2, band interpolation and Boltzmann transport, 4 runs (8 atoms, 4 bands): from 3 s (275 irreducible k-points) to 16 s (1,808 irreducible k-points) on 4 vCPUs (AMD EPYC), summing to 28 s.", "Together these used 41 vCPU-minutes."]}}